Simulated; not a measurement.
{"series": "Permittivity and gap: rutile TiO₂ with 2 Sc for Ti and 1 O vacancy in 8 formula units, in the lowest arrangement found, as a (hkl) film clamped to the lattice of SnO₂", "what_changes": "the film's plane", "about": "These values are gathered from the members' own records, and the series may have further members that aren't given here. A pair of members is compared in the methods that have both. The methods disagree on it if two put it in opposite orders, each by more than any stated margin, and it's otherwise too close to tell if one is within that margin. Signs are counted likewise. A percentage is null where the mean size is within the margin. Agreement between methods doesn't show that they're right.", "quantities": [{"quantity": "1000 over the static permittivity normal to the film", "methods_and_checks": ["DFT in VASP at 0 K, in small ordered cells, from structures that the learned potential PET-MAD proposed. Each functional has its own relaxations. A ferroelectric cell's permittivity is that of one frozen domain. So a dopant or strain that makes it more polar can lower it here, and yet raise it at room temperature, by bringing the Curie point nearer. No such permittivity has a check against measurements. Of the checks against measurements that bear on such cells, r²SCAN+rVV10 passed 1 and missed 4, as the members' records say. It missed the check of changes with doping and alloying. A doped cell is one arrangement in one shape of cell, either of which can decide the sign of a change. Undoped rutile TiO₂ is much too soft here. Its permittivity in r²SCAN+rVV10 is about 270 along a and 440 along c, against a measured 90 and 167 at room temperature, and 115 and 251 at 4 K (Samara and Peercy). So it probably turns polar too readily with strain or dopants. In PBEsol even the stress-free crystal distorts, by its vibration at (½, ½, ¼), which the real one doesn't."], "members": [{"member": "(101)", "note": "As the cell repeats, its added Sc atoms form endless sheets of sites under 4.7 Å apart. By formal charges, its ions' shifts give a polarisation in µC/cm² of 8.2 in r²SCAN+rVV10, 8.1 in PBEsol and 7.4 in the LDA. Since the film keeps the shear of its dopants' order, lengths in its plane differ by up to 2.6% in r²SCAN+rVV10 from those of an unsheared film on that electrode, whose permittivity could differ by tens of percent. Its own record lists a doubt.", "r²SCAN+rVV10": 25.5, "PBEsol": 22.7, "LDA": 26.2}, {"member": "(110)", "note": "As the cell repeats, its added Sc atoms form endless sheets of sites under 4.7 Å apart. By formal charges, its ions' shifts give a polarisation in µC/cm² of 3 in r²SCAN+rVV10, 2.1 in PBEsol and 0.9 in the LDA. Since the film keeps the shear of its dopants' order, lengths in its plane differ by up to 3.1% in r²SCAN+rVV10 from those of an unsheared film on that electrode, whose permittivity could differ by tens of percent. Its own record lists a doubt.", "r²SCAN+rVV10": 34.8, "PBEsol": 33.4, "LDA": 36.1}], "agreement": {"margin": 0.5, "all methods": {"on_each_member's_sign": {"agree": 2, "disagree": 0}, "on_each_pair's_order": {"agree": 1, "disagree": 0}}, "PBEsol against r²SCAN+rVV10": {"on_each_member's_sign": {"agree": 2, "disagree": 0}, "on_each_pair's_order": {"agree": 1, "disagree": 0}, "mean_difference": -2.1, "mean_absolute_difference_as_percent_of_the_mean_size": 7.0, "mean_absolute_difference_in_changes_between_members_as_percent_of_their_mean_size": 15.1}, "LDA against r²SCAN+rVV10": {"on_each_member's_sign": {"agree": 2, "disagree": 0}, "on_each_pair's_order": {"agree": 1, "disagree": 0}, "mean_difference": 1.0, "mean_absolute_difference_as_percent_of_the_mean_size": 3.3, "mean_absolute_difference_in_changes_between_members_as_percent_of_their_mean_size": 6.5}}}, {"quantity": "1000 over the mean static permittivity", "methods_and_checks": ["DFT in VASP at 0 K, in small ordered cells, from structures that the learned potential PET-MAD proposed. Each functional has its own relaxations. A ferroelectric cell's permittivity is that of one frozen domain. So a dopant or strain that makes it more polar can lower it here, and yet raise it at room temperature, by bringing the Curie point nearer. No such permittivity has a check against measurements. Of the checks against measurements that bear on such cells, r²SCAN+rVV10 passed 1 and missed 4, as the members' records say. It missed the check of changes with doping and alloying. A doped cell is one arrangement in one shape of cell, either of which can decide the sign of a change. Undoped rutile TiO₂ is much too soft here. Its permittivity in r²SCAN+rVV10 is about 270 along a and 440 along c, against a measured 90 and 167 at room temperature, and 115 and 251 at 4 K (Samara and Peercy). So it probably turns polar too readily with strain or dopants. In PBEsol even the stress-free crystal distorts, by its vibration at (½, ½, ¼), which the real one doesn't."], "members": [{"member": "(101)", "note": "As the cell repeats, its added Sc atoms form endless sheets of sites under 4.7 Å apart. By formal charges, its ions' shifts give a polarisation in µC/cm² of 8.2 in r²SCAN+rVV10, 8.1 in PBEsol and 7.4 in the LDA. Since the film keeps the shear of its dopants' order, lengths in its plane differ by up to 2.6% in r²SCAN+rVV10 from those of an unsheared film on that electrode, whose permittivity could differ by tens of percent. Its own record lists a doubt.", "r²SCAN+rVV10": 19.6, "PBEsol": 15.3, "LDA": 19.5}, {"member": "(110)", "note": "As the cell repeats, its added Sc atoms form endless sheets of sites under 4.7 Å apart. By formal charges, its ions' shifts give a polarisation in µC/cm² of 3 in r²SCAN+rVV10, 2.1 in PBEsol and 0.9 in the LDA. Since the film keeps the shear of its dopants' order, lengths in its plane differ by up to 3.1% in r²SCAN+rVV10 from those of an unsheared film on that electrode, whose permittivity could differ by tens of percent. Its own record lists a doubt.", "r²SCAN+rVV10": 16.8, "PBEsol": 17.2, "LDA": 16.7}], "agreement": {"margin": 0.4, "all methods": {"on_each_member's_sign": {"agree": 2, "disagree": 0}, "on_each_pair's_order": {"agree": 0, "disagree": 1}}, "PBEsol against r²SCAN+rVV10": {"on_each_member's_sign": {"agree": 2, "disagree": 0}, "on_each_pair's_order": {"agree": 0, "disagree": 1}, "mean_difference": -1.95, "mean_absolute_difference_as_percent_of_the_mean_size": 12.9, "mean_absolute_difference_in_changes_between_members_as_percent_of_their_mean_size": 167.9}, "LDA against r²SCAN+rVV10": {"on_each_member's_sign": {"agree": 2, "disagree": 0}, "on_each_pair's_order": {"agree": 1, "disagree": 0}, "mean_difference": -0.1, "mean_absolute_difference_as_percent_of_the_mean_size": 0.5, "mean_absolute_difference_in_changes_between_members_as_percent_of_their_mean_size": 0.0}}}, {"quantity": "the permittivity between fields of ±1 MV/cm normal to the film", "methods_and_checks": ["DFT in VASP at 0 K, in small ordered cells, from structures that the learned potential PET-MAD proposed. Each functional has its own relaxations. Of the checks against measurements that bear on such cells, r²SCAN+rVV10 passed none and missed 1, as the members' records say. A doped cell is one arrangement in one shape of cell, either of which can decide the sign of a change."], "members": [{"member": "(101)", "note": "As the cell repeats, its added Sc atoms form endless sheets of sites under 4.7 Å apart. Since the film keeps the shear of its dopants' order, lengths in its plane differ by up to 2.6% in r²SCAN+rVV10 from those of an unsheared film on that electrode, whose permittivity could differ by tens of percent. Its own record lists a doubt.", "r²SCAN+rVV10": 39.2, "PBEsol": 43.5, "LDA": 37.9}, {"member": "(110)", "note": "As the cell repeats, its added Sc atoms form endless sheets of sites under 4.7 Å apart. Since the film keeps the shear of its dopants' order, lengths in its plane differ by up to 3.1% in r²SCAN+rVV10 from those of an unsheared film on that electrode, whose permittivity could differ by tens of percent. Its own record lists a doubt.", "r²SCAN+rVV10": 29.1, "PBEsol": 29.9, "LDA": 27.8}], "agreement": {"margin": 1.1, "all methods": {"on_each_member's_sign": {"agree": 2, "disagree": 0}, "on_each_pair's_order": {"agree": 1, "disagree": 0}}, "PBEsol against r²SCAN+rVV10": {"on_each_member's_sign": {"agree": 2, "disagree": 0}, "on_each_pair's_order": {"agree": 1, "disagree": 0}, "mean_difference": 2.55, "mean_absolute_difference_as_percent_of_the_mean_size": 7.5, "mean_absolute_difference_in_changes_between_members_as_percent_of_their_mean_size": 34.7}, "LDA against r²SCAN+rVV10": {"on_each_member's_sign": {"agree": 2, "disagree": 0}, "on_each_pair's_order": {"agree": 1, "disagree": 0}, "mean_difference": -1.3, "mean_absolute_difference_as_percent_of_the_mean_size": 3.8, "mean_absolute_difference_in_changes_between_members_as_percent_of_their_mean_size": 0.0}}}, {"quantity": "the gap, in eV", "methods_and_checks": ["DFT in VASP at 0 K, in small ordered cells, from structures that the learned potential PET-MAD proposed. Each functional has its own relaxations, but for the hybrids and any G₀W₀, which are on the r²SCAN+rVV10 structures. Of the checks against measurements that bear on such cells, HSE06 passed 1 and missed none, as the members' records say. A doped cell is one arrangement in one shape of cell, either of which can decide the sign of a change."], "members": [{"member": "(101)", "note": "As the cell repeats, its added Sc atoms form endless sheets of sites under 4.7 Å apart. Since the film keeps the shear of its dopants' order, lengths in its plane differ by up to 2.6% in r²SCAN+rVV10 from those of an unsheared film on that electrode, whose permittivity could differ by tens of percent. Its own record lists a doubt.", "r²SCAN+rVV10": 2.71, "PBEsol": 2.36, "LDA": 2.29, "HSE06": 3.94, "dielectric-dependent hybrid": 3.92}, {"member": "(110)", "note": "As the cell repeats, its added Sc atoms form endless sheets of sites under 4.7 Å apart. Since the film keeps the shear of its dopants' order, lengths in its plane differ by up to 3.1% in r²SCAN+rVV10 from those of an unsheared film on that electrode, whose permittivity could differ by tens of percent. Its own record lists a doubt.", "r²SCAN+rVV10": 2.52, "PBEsol": 2.18, "LDA": 2.15, "HSE06": 3.76, "dielectric-dependent hybrid": 3.71}], "agreement": {"margin": 0.02, "all methods": {"on_each_member's_sign": {"agree": 2, "disagree": 0}, "on_each_pair's_order": {"agree": 1, "disagree": 0}}, "PBEsol against r²SCAN+rVV10": {"on_each_member's_sign": {"agree": 2, "disagree": 0}, "on_each_pair's_order": {"agree": 1, "disagree": 0}, "mean_difference": -0.345, "mean_absolute_difference_as_percent_of_the_mean_size": 13.2, "mean_absolute_difference_in_changes_between_members_as_percent_of_their_mean_size": 5.3}, "LDA against r²SCAN+rVV10": {"on_each_member's_sign": {"agree": 2, "disagree": 0}, "on_each_pair's_order": {"agree": 1, "disagree": 0}, "mean_difference": -0.395, "mean_absolute_difference_as_percent_of_the_mean_size": 15.1, "mean_absolute_difference_in_changes_between_members_as_percent_of_their_mean_size": 26.3}, "HSE06 against r²SCAN+rVV10": {"on_each_member's_sign": {"agree": 2, "disagree": 0}, "on_each_pair's_order": {"agree": 1, "disagree": 0}, "mean_difference": 1.23, "mean_absolute_difference_as_percent_of_the_mean_size": 47.2, "mean_absolute_difference_in_changes_between_members_as_percent_of_their_mean_size": 5.3}, "dielectric-dependent hybrid against r²SCAN+rVV10": {"on_each_member's_sign": {"agree": 2, "disagree": 0}, "on_each_pair's_order": {"agree": 1, "disagree": 0}, "mean_difference": 1.2, "mean_absolute_difference_as_percent_of_the_mean_size": 45.9, "mean_absolute_difference_in_changes_between_members_as_percent_of_their_mean_size": 10.5}}}]}